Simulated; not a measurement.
{"film": "Ir", "face": "Ir(111)", "precursor": "Ir(EtCp)(CO)2", "co_reactants": ["O2", "NH3"], "abbreviations": {"EtCpH": "1-ethylcyclopentadiene, C7H10", "EtCp": "ethylcyclopentadienyl, C7H9"}, "about": "A calculated cycle of thermal atomic layer deposition (ALD), in growth on one face of the film itself, so it says nothing of nucleation on another material. Its values are calculated, and use a measurement only where they say so. The precursor and the process may never have been tried, and volatility wasn't calculated. * marks an adsorbed species, (g) a gas and (s) a solid. Formulas show which atoms are joined, and no multiple bonds.", "caveat": "In rev-vdW-DF2's tests of this slab with Cl, CO and an adatom, a finer k-mesh than the energies' moved an energy of adsorption by up to 0.02 eV (1.0%), a wider cell (where the site was the same) by 0.05 eV (2.3%), and more held layers by 0.06 eV (2.9%), where the percentages are of those energies' mean size.", "series": ["Thermal ALD on Ir(111) with O2 and then NH3, in which the metal's precursor changes", "Thermal ALD on Ir(111) from Ir(EtCp)(CO)2, in which the co-reactant changes", "Thermal ALD from Ir(EtCp)(CO)2 and O2 and then NH3, in which the film or its face changes"], "conditions": "Ir(EtCp)(CO)2 at 10 Pa for 2 s, then O2 at 100 Pa for 10 s, then NH3 at 100 Pa for 10 s, each followed by 5 s in vacuum.", "method": {"slab": "The slab was cut from the crystal at rev-vdW-DF2's lattice (a = 3.859 Å), and is 11.1 Å thick, with its lowest 67% of atoms held.", "dft": "Plane-wave PAW DFT in our DFT code. Each adsorbed fragment and each step was calculated alone on a slab about 11 to 14 Å wide. Learned potentials proposed poses and paths, and rev-vdW-DF2 gave the structures and the adsorbates' harmonic vibrations. r²SCAN+rVV10, optB88-vdW and RPBE are single points on those. optB88-vdW is close kin to rev-vdW-DF2, so their agreement shows little. RPBE has no dispersion, and can leave a molecule unbound on those structures, which acts as a false barrier to its landing, so its kinetics means little for bulky precursors.", "network": "The steps were listed by rule: the loss of each ligand, the scissions of small fragments, chosen transfers of H and of ligands, and the ways to volatile products. A step outside that list may be faster. A metal complex or silane that any of our cycles doses is taken only in the pose in which it lands, even where a step makes it on the face. Some have a form that is lower by 0.2 to about 2 eV, so such a step can be far too slow. A larger ligand breaks down only by the one or two routes that a rough search with the learned potential PET-MAD found easiest, and takes H in one order. That choice matters: for one Ru precursor, adding other cycles' carbon fragments cut the growth 7 to 600 times, and the precursor's own deposition thousands of times.", "rates": "Harmonic transition-state theory, on the adsorbates' own modes less a saddle's lowest, with those under 50 cm⁻¹ raised to that, and ideal gases with their full entropy. There's no tunnelling, and equivalent paths count once. Diffusion and a molecule's landing in its adsorbed state are assumed to have no barrier. An atom joins or leaves a solid, with no barrier, as a bare adatom. On a flat face a lone one usually lies well above the solid, so the last ligand may leave more easily at a real step or island. A metal atom can also do so with one of the face's O, as at a kink, and in a further run with one halogen. Either can give etching, which may or may not be real. Where DFT's layers of a compound film's own elements, or of Al or Zn, gather into islands, atoms also pass straight between those and the solids, which can speed etching as well as growth, though a step's values are a lone adatom's. Other atoms first have to leave theirs.", "simulation": "Our own mean-field rate equations, with 15 sites a nm² and nothing fitted to measurements, ran from the clean face for up to 100 cycles. Residues can go on building up for thousands, so even a growth that isn't marked as still changing may later fall, or stop. By-products never return, one with a metal, Si or B but no C or H leaves no faster than its vapour pressure in that functional allows (where it isn't also a reactant, and the calculated solids and 100 Pa of O2 can make it up; RPBE's is often many powers of ten above the others', and can give false etching), and the face keeps its structure. In a cycle, residues stay on top and block the face, and a solid that their chemical potentials favour is only noted. The precursor was also run by itself, on the steps that all its cycles on this face share, and once more with its metal's carbides, nitrides, oxides and phosphides free to grow and one atomic layer of the film within reach. Any carbon of its own can also become graphite, with no barrier, in a third such run, and in no other. In those three its own O, and its N except on a nitride, are crowded as its other fragments are. No other solid has a surface of its own, so the model can miss the growth of an oxide that ends a real window. The cycles ended sooner only where they repeated exactly, or were very slow to integrate. Any others are marked as still changing if their deposit varied by over 5% plus 0.005 atoms a nm² in the last 30, unless they swing. A swing's mean can depend on the time steps. Bare foreign adatoms that are under 1e-20 a site name no solid, unless the face also holds islands of them, or bare carbon chains.", "crowding": "A fragment's binding weakens as in DFT's layers of it, or of one with the same two or more atoms other than H, and steeply beyond the densest, which a small cell can make too sharp for a large ligand. Any other, and NH3, is raised by the layer's spreading pressure times its van der Waals footprint, and if it's volatile by at most its binding. Any attraction in DFT's layers is left out, unless single atoms gather into islands. A gas with a calculated vapour pressure counts as volatile above 1e-4 Pa, a sharp switch that can itself start or stop the growth. Only this cycle's own layers lend their curves, so another cycle on this face may crowd the same fragment differently. A molecule that may lie on top of the layer takes almost no room, so one that evaporates slowly can pile up past a layer. A metal complex's saddle is raised as its reactants are, and any other by the mean of its two sides. There are no hydrogen bonds between unlike species, so NH3 and H2O are hindered too much. In 5678 of our rev-vdW-DF2 calculations of a fragment or a saddle in a layer of another, made after this rule was chosen, the mean rise was 0.52 eV, and 0.80 eV by this rule, whose mean error was 0.50 eV (77% of the rises' mean size). 40% of those layers were of O, CO, Cl or F, and 75% on pure metals. A full layer can jam, since a step's products need their whole size in it, which can give a false lack of growth. Growth can be very sensitive to those sizes: making one residue 7% smaller cut one cycle's a hundredfold, and giving fragments that differ only in H their own sizes, in place of one, moved some onsets by over 200 K, in several functionals alike. The model also assumes that H crowds only H, that bare metal atoms crowd only each other, that a co-reactant's own O, N, halogen, Si, B, Al or Zn species crowd only each other (but for O beside a halide or oxide precursor), and that all the rest crowd each other. In DFT's layers those groups do crowd each other. The assumption stands in for a real layer's defects and for reactions on top of it, so the groups' amounts can add up to more than a real face holds. One further run has a single group. Where a layer was calculated in two cells, and its lone fragment binds more strongly in the wider one than in the narrower, that gain counts as part of the crowding here, also for the fragments that take its curve, and so isn't in the printed steps."}, "checks_against_measurements": ["This model missed our pass mark against published processes (70% of each outcome right, and temperatures within 50 K, better than guessing their median and 75% in order). So did an earlier version, whose cases guided its changes. It ran at its own doses, on flat faces, and is fitted to no case, but wasn't built blind to any. Growth counted, self-limited or not, at any temperature that the paper tried, unless one foreign solid stayed favoured. The figures are rev-vdW-DF2's. Its new cases are too few for a pass. Of 6 processes that grew the metal, it grew it in 3, but all of those are just old cases with one more dose. In 6 that grew an oxide or a nitride, it grew no metal, but nothing else either. For 7 precursors, its temperatures of decomposition were a mean 219 K from the published ones (42% of the absolute temperature; +162 K with its sign), or 120 K (23%; +40 K) if their carbon can become graphite, against 85 K for guessing their median. Many of the published ones are only upper bounds, and one is disputed. On the old cases, which are no test of the changes, it grew the metal in 19 of the 24 that did (RPBE in 4, and rev-vdW-DF2 in 2 if every adsorbate crowds every other), and wrongly in 3 of the 11 that didn't. It was off by 78 K (16%; +58 K) in 18 lowest reported temperatures of growth, against 47 K for guessing, and by 267 K (50%; +255 K) in 8 of decomposition, or 126 K (24%; +37 K) with graphite, against 86 K. Temperatures outside 50 to 650 °C count as those ends, and without graphite 9 of the 15 precursors didn't decompose below 650 °C. Most of the processes that grew the metal burn the ligands of Ru, Rh or Ir, and none confirms the model's growth from a chloride, or of a silicide or an aluminide.", "Against the tabulated enthalpies of 26 whole reactions of 12 precursors (halides, carbonyls and RuO₄), for each molecule of precursor, the mean absolute error was 1.57 eV (47% of the mean size) in rev-vdW-DF2, 1.59 (47%) in r²SCAN+rVV10, 1.94 (57%) in optB88-vdW and 1.76 (52%) in RPBE. Every one was too far uphill in every method, so the methods' spread doesn't show this error. VASP repeated three of them in all but RPBE, and was a further 0.05 to 0.36 eV uphill (2% to 13% of the error). In rev-vdW-DF2, 93 differences between them of over 0.3 eV (5.1 on average) were 15% off, and 95% had the right sign. So rev-vdW-DF2 missed our pass mark (0.5 eV and 15%). For 3 that burn two precursors' ligands, the mean absolute error was 5.53 eV (8.9% of the mean size) in rev-vdW-DF2, 4.46 (7.1%) in r²SCAN+rVV10, 5.67 (9.1%) in optB88-vdW and 4.88 (7.8%) in RPBE. So rev-vdW-DF2 missed our pass mark (the same).", "Against 15 barriers of small molecules on Ru, Rh, Ir and NiAl, derived from measurements (three are those of functionals that match molecular beams, one of them RPBE), the mean absolute error was 0.41 eV (46% of the mean size) in rev-vdW-DF2, 0.50 (55%) in r²SCAN+rVV10, 0.35 (39%) in optB88-vdW and 0.16 (18%) in RPBE. On average rev-vdW-DF2 put the 7 from the gas 0.56 eV (77%) too low, the 5 splittings on the surface 0.29 eV (31%) too low and the 3 recombinations 0.28 eV (22%) too high. In rev-vdW-DF2, 29 differences between them of over 0.2 eV (0.87 on average) were 58% off, and 86% had the right sign. So rev-vdW-DF2 missed our pass mark (0.2 eV and 25%, with differences under 50% off and 85% right in sign). RPBE met it. Trends between faces are barely tested. No measured case had a halogen, a precursor or a large ligand, or was on Mo or a silicide.", "Against 9 binding energies of H, O and small molecules on Ru, Rh and Ir, derived from measurements, the mean absolute error was 0.33 eV (29% of the mean size) in rev-vdW-DF2, 0.49 (43%) in r²SCAN+rVV10, 0.33 (29%) in optB88-vdW and 0.29 (25%) in RPBE. In rev-vdW-DF2, all of them were too strong. RPBE's error is mostly that of NH₃ and two alkanes, which it binds too weakly or not at all. In rev-vdW-DF2, 7 differences between them of over 0.2 eV (0.61 on average) were 25% off, and 100% had the right sign. So rev-vdW-DF2 missed our pass mark (0.2 eV and 25%, with differences under 50% off and 85% right in sign). Trends between faces are barely tested. No measured case had a halogen, a precursor or a large ligand, or was on Mo or a compound."], "this_network": {"fragments": 108, "steps": {"with a saddle": 183, "with no saddle on their lowest proposed path": 1, "with an estimated top": 3, "left out for want of a value": 1}, "layers": 17, "left_out": ["CH3CH* + O* → CH3C* + OH*"]}, "how_steps_are_given": "Each functional's list is the reaction energy and the barrier (electronic, in eV), and log10 of the rate constant per second at 200, 300 and 400 °C. All are for the bare face, and count from reactants that lie apart, so crowding changes them. A rate is the constant times each reactant's coverage, and a landing's is for one site at its dose's pressure. The bonds and the prefactor are rev-vdW-DF2's, and the prefactor goes with the electronic barrier at 300 °C. The lists of fastest steps rank only scissions, chosen transfers and desorption, and not additions or most other reverse steps, which may be faster.", "cycle": {"simulation": "rev-vdW-DF2's at 375 °C", "outcome": "growth; the deposit rises steeply with a longer dose of Ir(EtCp)(CO)2, to several layers", "its last cycle's balance for each Ir atom, to two figures, without traces but with side reactions, which an endless supply of gas can make huge": "1.1 Ir(EtCp)(CO)2(g) + 1.7 O2(g) + 0.89 NH3(g) → Ir(s) + 0.1 IrO3(g) + 0.94 cyclo[C(CHCH3)CHCHCHCH](g) + 1.1 CO2(g) + 2.2 CO(g) + 1.8 H2(g) + 0.38 N2(g) + 0.12 NO(g) + 0.69 H2O(g)", "route": "One closed route along that cycle's net flows, for one unit of Ir. Others run beside it, so its net reaction needn't be the balance. On balance this route takes up no O2 and NH3.", "net": {"reaction": "Ir(EtCp)(CO)2(g) → Ir(s) + cyclo[C(CHCH3)CHCHCHCH](g) + 2 CO(g) + 1/2 H2(g)", "electronic energy, and free energy at 200, 300 and 400 °C with each gas at 1 bar, in eV": {"rev-vdW-DF2": [2.37, 0.34, -0.03, -0.39], "r²SCAN+rVV10": [2.62, 0.59, 0.22, -0.14], "optB88-vdW": [2.28, 0.25, -0.11, -0.48], "RPBE": [2.29, 0.26, -0.11, -0.47]}, "agreement": "The functionals disagree on the sign at 300 °C, where they differ by up to 0.33 eV, or 281% of its mean size.", "by_other_methods": {"about": "Enthalpy at 298 K, partly from measurement. The gases and the solid's free atoms are in each method, in Gaussians, with rev-vdW-DF2's vibrations. The atoms condense by their elements' measured enthalpies of sublimation (CRC Handbook, 2000), and a compound forms from its elements in rev-vdW-DF2. It has no spin–orbit coupling, whose lowering of a heavy atom would put deposition further downhill. No rate or simulation uses it. Against the tabulated enthalpies of 12 reductions of gaseous halides and oxides by H₂, the mean absolute error was 0.46 eV (20% of the mean size) in ωB97M-V, 0.55 (23%) in ωB97M(2) and 0.35 (15%) in CCSD(T). So ωB97M-V missed our pass mark (0.5 eV and 15%). On the 26 reactions by which the slabs' methods were checked, the mean absolute error was 0.72 eV (21% of the mean size) in ωB97M-V, 0.85 (25%) in ωB97M(2) and 0.32 (9.4%) in CCSD(T). On the 3 that burn ligands, the mean absolute error was 1.68 eV (2.7% of the mean size) in ωB97M-V, 1.68 (2.7%) in ωB97M(2) and 0.32 (2.1%) in CCSD(T) (on the 1 that gave a value). No scored case had Rh or Ir.", "enthalpy_at_25_°C_eV": {"CCSD(T)": 2.09, "ωB97M-V": 1.91, "ωB97M(2)": 2.76}}}, "doses": [{"dose": "Ir(EtCp)(CO)2", "sum": "Ir(EtCp)(CO)2(g) → Ir(s) + cyclo[C(CHCH3)CHCHCHCH](g) + 2 CO(g) + 1/2 H2(g)", "steps": [{"step": "Ir(EtCp)(CO)2(g) → Ir(EtCp)(CO)2*", "rev-vdW-DF2": [-3.63, 0.0, 3.6, 3.6, 3.6], "r²SCAN+rVV10": [-4.21, 0.0, 3.6, 3.6, 3.6], "optB88-vdW": [-3.58, 0.0, 3.6, 3.6, 3.6], "RPBE": [-1.08, 0.0, 3.6, 3.6, 3.6]}, {"step": "Ir(EtCp)(CO)2* → Ir(EtCp)(CO)* + CO*", "rev-vdW-DF2": [-0.57, 0.19, 10.5, 10.9, 11.3], "r²SCAN+rVV10": [-0.64, 0.17, 10.7, 11.2, 11.4], "optB88-vdW": [-0.61, 0.15, 11.0, 11.3, 11.6], "RPBE": [-1.18, 0.0, 13.0, 13.1, 13.1], "bonds_at_the_saddle": "Ir–C 2.38 Å", "log10_prefactor": 12.6}, {"step": "Ir(EtCp)(CO)* → Ir(EtCp)* + CO*", "rev-vdW-DF2": [-0.27, 0.07, 12.0, 12.1, 12.2], "r²SCAN+rVV10": [-0.31, 0.04, 12.3, 12.3, 12.4], "optB88-vdW": [-0.29, 0.05, 12.1, 12.2, 12.3], "RPBE": [-0.48, 0.05, 12.2, 12.3, 12.3], "bonds_at_the_saddle": "Ir–C 2.48 Å", "log10_prefactor": 12.7}, {"step": "Ir(EtCp)* → Ir(cyclo[C(CHCH3)CHCHCHCH])* + H*", "rev-vdW-DF2": [0.16, 0.78, 5.8, 7.0, 7.9], "r²SCAN+rVV10": [0.04, 0.83, 5.3, 6.6, 7.5], "optB88-vdW": [0.23, 0.81, 5.5, 6.8, 7.7], "RPBE": [0.61, 0.95, 4.0, 5.5, 6.6], "bonds_at_the_saddle": "C–H 1.87 Å", "log10_prefactor": 13.9}, {"step": "Ir(cyclo[C(CHCH3)CHCHCHCH])* → Ir* + cyclo[C(CHCH3)CHCHCHCH]*", "rev-vdW-DF2": [-0.03, 0.7, 2.7, 4.2], "r²SCAN+rVV10": [-0.05, 1.29, -0.6, 1.7, 3.3], "optB88-vdW": [0.04, 0.7, 2.7, 4.2], "RPBE": [0.49, 1.71, -5.0, -2.0, 0.2], "bonds_at_the_saddle": "Ir–C 2.68 Å", "log10_prefactor": 13.0}, {"step": "cyclo[C(CHCH3)CHCHCHCH]* → cyclo[C(CHCH3)CHCHCHCH](g)", "rev-vdW-DF2": [3.68, 3.68, -19.0, -12.3, -7.5], "r²SCAN+rVV10": [4.26, 4.26, -25.1, -17.3, -11.8], "optB88-vdW": [3.48, 3.48, -16.8, -10.5, -6.0], "RPBE": [1.67, 1.67, 2.4, 5.4, 7.5], "log10_prefactor": 20.1}, {"step": "CO* → CO(g)", "times": "2", "rev-vdW-DF2": [2.18, 2.18, -6.5, -2.7, 0.0], "r²SCAN+rVV10": [2.43, 2.43, -9.2, -4.8, -1.8], "optB88-vdW": [2.13, 2.13, -6.0, -2.3, 0.4], "RPBE": [1.8, 1.8, -2.5, 0.7, 2.9], "log10_prefactor": 16.5}, {"step": "2 H* → H2*", "times": "1/2", "rev-vdW-DF2": [0.96, 1.01, 4.0, 6.0, 7.3], "r²SCAN+rVV10": [1.18, 1.19, 2.2, 4.4, 6.0], "optB88-vdW": [0.88, 0.95, 4.7, 6.5, 7.8], "RPBE": [0.77, 0.93, 4.9, 6.7, 7.9], "bonds_at_the_saddle": "H–H 0.76 Å", "log10_prefactor": 14.9}, {"step": "H2* → H2(g)", "times": "1/2", "rev-vdW-DF2": [0.05, 0.05, 11.1, 11.0, 11.0], "r²SCAN+rVV10": [0.06, 0.06, 11.0, 10.9, 10.9], "optB88-vdW": [0.06, 0.06, 11.0, 10.9, 10.9], "RPBE": [-0.02, 0.0, 11.8, 11.6, 11.5], "log10_prefactor": 11.4}, {"step": "Ir* → Ir(s)", "reaction_energy_eV": {"rev-vdW-DF2": -1.83, "r²SCAN+rVV10": -1.93, "optB88-vdW": -1.73, "RPBE": -1.72}}]}]}, "competing_reactions": {"fastest_steps_of_each_reactant_and_ligand": {"Ir(EtCp)(CO)2*": [{"step": "Ir(EtCp)(CO)2* → Ir(EtCp)(CO)* + CO*", "values": "as above"}, {"step": "Ir(EtCp)(CO)2* → Ir(CO)2* + (EtCp)*", "rev-vdW-DF2": [-0.22, 0.39, 9.1, 9.9, 10.4], "r²SCAN+rVV10": [-0.24, 0.41, 9.0, 9.7, 10.2], "optB88-vdW": [-0.21, 0.43, 8.7, 9.5, 10.0], "RPBE": [-0.48, 0.29, 10.2, 10.7, 11.1], "bonds_at_the_saddle": "Ir–C 2.39 Å", "log10_prefactor": 13.3}, {"step": "Ir(EtCp)(CO)2* → Ir(cyclo[C(CHCH3)CHCHCHCH])(CO)2* + H*", "rev-vdW-DF2": [-0.65, 0.57, 8.7, 9.5, 10.0], "r²SCAN+rVV10": [-0.85, 0.61, 8.2, 9.1, 9.7], "optB88-vdW": [-0.53, 0.59, 8.5, 9.3, 9.9], "RPBE": [-0.44, 0.62, 8.2, 9.0, 9.7], "bonds_at_the_saddle": "C–H 1.59 Å", "log10_prefactor": 14.5}, {"step": "Ir(EtCp)(CO)2* → Ir(EtCp)(CO)2(g)", "rev-vdW-DF2": [3.63, 3.63, -19.4, -12.6, -7.9], "r²SCAN+rVV10": [4.21, 4.21, -25.5, -17.7, -12.2], "optB88-vdW": [3.58, 3.58, -18.7, -12.1, -7.4], "RPBE": [1.08, 1.08, 7.8, 9.8, 11.2], "log10_prefactor": 19.4}], "O2*": [{"step": "O2* → 2 O*", "rev-vdW-DF2": [-2.37, 0.13, 11.9, 12.1, 12.3], "r²SCAN+rVV10": [-2.57, 0.22, 10.9, 11.3, 11.6], "optB88-vdW": [-2.37, 0.1, 12.2, 12.4, 12.5], "RPBE": [-2.16, 0.13, 11.8, 12.1, 12.2], "bonds_at_the_saddle": "O–O 1.68 Å", "log10_prefactor": 13.2}, {"step": "O2* → O2(g)", "rev-vdW-DF2": [1.59, 1.59, 0.3, 3.2, 5.1], "r²SCAN+rVV10": [1.55, 1.55, 0.8, 3.6, 5.5], "optB88-vdW": [1.61, 1.61, 0.2, 3.0, 5.0], "RPBE": [0.87, 0.87, 8.0, 9.5, 10.5], "log10_prefactor": 17.2}], "NH3*": [{"step": "NH3* → NH3(g)", "rev-vdW-DF2": [1.3, 1.3, 2.8, 4.9, 6.5], "r²SCAN+rVV10": [1.48, 1.48, 0.9, 3.4, 5.2], "optB88-vdW": [1.28, 1.28, 3.1, 5.2, 6.7], "RPBE": [0.74, 0.74, 8.8, 9.9, 10.7], "log10_prefactor": 16.4}, {"step": "NH3* + O* → NH2* + OH*", "rev-vdW-DF2": [0.56, 1.03, 2.9, 4.5, 5.7], "r²SCAN+rVV10": [0.54, 1.13, 1.8, 3.6, 4.9], "optB88-vdW": [0.59, 1.02, 3.0, 4.6, 5.8], "RPBE": [0.64, 0.96, 3.6, 5.1, 6.2], "bonds_at_the_saddle": "N–H 1.41 Å, H–O 1.12 Å", "log10_prefactor": 13.6}, {"step": "NH3* + NH* → 2 NH2*", "rev-vdW-DF2": [0.52, 1.02, 2.5, 4.2, 5.4], "r²SCAN+rVV10": [0.5, 1.08, 2.0, 3.7, 5.0], "optB88-vdW": [0.53, 1.02, 2.5, 4.2, 5.4], "RPBE": [0.59, 1.04, 2.4, 4.1, 5.3], "bonds_at_the_saddle": "N–H 1.23 Å, H–N 1.35 Å", "log10_prefactor": 13.2}, {"step": "NH3* → NH2* + H*", "rev-vdW-DF2": [0.3, 1.32, 0.7, 2.7, 4.2], "r²SCAN+rVV10": [0.25, 1.41, -0.3, 2.0, 3.6], "optB88-vdW": [0.33, 1.33, 0.5, 2.6, 4.1], "RPBE": [0.44, 1.38, 0.0, 2.2, 3.8], "bonds_at_the_saddle": "N–H 1.66 Å", "log10_prefactor": 14.3}], "(EtCp)*": [{"step": "(EtCp)* → cyclo[C(CHCH3)CHCHCHCH]* + H*", "rev-vdW-DF2": [-0.56, 0.42, 9.7, 10.3, 10.8], "r²SCAN+rVV10": [-0.69, 0.35, 10.5, 10.9, 11.3], "optB88-vdW": [-0.5, 0.51, 8.7, 9.5, 10.0], "RPBE": [-0.36, 0.56, 8.2, 9.0, 9.7], "bonds_at_the_saddle": "C–H 1.39 Å", "log10_prefactor": 14.0}, {"step": "(EtCp)* + O* → cyclo[C(CHCH3)CHCHCHCH]* + OH*", "rev-vdW-DF2": [-0.3, 1.06, 3.0, 4.8, 6.0], "r²SCAN+rVV10": [-0.4, 1.13, 2.3, 4.2, 5.5], "optB88-vdW": [-0.25, 1.07, 3.0, 4.7, 6.0], "RPBE": [-0.16, 1.02, 3.4, 5.1, 6.3], "bonds_at_the_saddle": "C–H 1.43 Å, H–O 1.15 Å", "log10_prefactor": 14.1}], "CO*": [{"step": "CO* → CO(g)", "values": "as above"}, {"step": "CO* → C* + O*", "rev-vdW-DF2": [1.25, 3.12, -20.5, -14.8, -10.8], "r²SCAN+rVV10": [1.18, 3.24, -21.8, -15.9, -11.8], "optB88-vdW": [1.36, 3.23, -21.7, -15.8, -11.7], "RPBE": [1.66, 3.49, -24.5, -18.1, -13.6], "bonds_at_the_saddle": "C–O 1.82 Å", "log10_prefactor": 12.6}]}, "the_precursor_alone": {"about": "One dose and purge of the precursor on the clean face at 400 °C, in rev-vdW-DF2's simulation.", "gases_given_off_less_taken_up_per_nm2": {"CO(g)": 47, "Ir(EtCp)(CO)2(g)": -23, "cyclo[C(CHCH3)CHCHCHCH](g)": 20, "H2(g)": 19, "C2H2(g)": 0.14}, "left_on_each_nm2": {"CCHCHCCHC*": 2.3, "CCHCHC(C)CHC*": 1.0}, "one_of_its_routes": "Ir(EtCp)(CO)2(g) → Ir(s) + cyclo[C(CHCH3)CHCHCHCH](g) + 2 CO(g) + 1/2 H2(g)", "steps": [{"step": "Ir(EtCp)(CO)2(g) → Ir(EtCp)(CO)2*", "values": "as above"}, {"step": "Ir(EtCp)(CO)2* → Ir(EtCp)(CO)* + CO*", "values": "as above"}, {"step": "Ir(EtCp)(CO)* → Ir(EtCp)* + CO*", "values": "as above"}, {"step": "Ir(EtCp)* → Ir(cyclo[C(CHCH3)CHCHCHCH])* + H*", "values": "as above"}, {"step": "Ir(cyclo[C(CHCH3)CHCHCHCH])* → Ir* + cyclo[C(CHCH3)CHCHCHCH]*", "values": "as above"}, {"step": "cyclo[C(CHCH3)CHCHCHCH]* → cyclo[C(CHCH3)CHCHCHCH](g)", "values": "as above"}, {"step": "CO* → CO(g)", "times": "2", "values": "as above"}, {"step": "2 H* → H2*", "times": "1/2", "values": "as above"}, {"step": "H2* → H2(g)", "times": "1/2", "values": "as above"}, {"step": "Ir* → Ir(s)", "values": "as above"}]}, "by_thermodynamics": {"about": "Each reactant's most favourable overall reaction by itself or with the film, whatever its rate, among the calculated solids and this network's gases, by rev-vdW-DF2's free energy at 300 °C.", "Ir(EtCp)(CO)2": {"reaction": "Ir(EtCp)(CO)2(g) → Ir(s) + 23/4 C(s) + CO2(g) + 9/4 CH4(g)", "electronic energy, and free energy at 200, 300 and 400 °C with each gas at 1 bar, in eV": {"rev-vdW-DF2": [-3.76, -4.97, -5.19, -5.4], "r²SCAN+rVV10": [-3.87, -5.07, -5.3, -5.51], "optB88-vdW": [-3.78, -4.99, -5.21, -5.42], "RPBE": [-2.79, -4.0, -4.22, -4.43]}}, "O2": {"reaction": "Ir(s) + O2(g) → IrO2(s)", "electronic energy, and free energy at 200, 300 and 400 °C with each gas at 1 bar, in eV": {"rev-vdW-DF2": [-2.81, -1.81, -1.61, -1.41], "r²SCAN+rVV10": [-2.98, -1.98, -1.78, -1.58], "optB88-vdW": [-3.06, -2.06, -1.87, -1.67], "RPBE": [-1.8, -0.8, -0.61, -0.41]}, "agreement": "The functionals agree on the sign at 300 °C, where they differ by up to 1.26 eV, or 86% of its mean size."}, "NH3": {"reaction": "NH3(g) → 3/2 H2(g) + 1/2 N2(g)", "electronic energy, and free energy at 200, 300 and 400 °C with each gas at 1 bar, in eV": {"rev-vdW-DF2": [0.84, -0.01, -0.12, -0.24], "r²SCAN+rVV10": [0.99, 0.14, 0.03, -0.09], "optB88-vdW": [0.77, -0.08, -0.19, -0.31], "RPBE": [0.8, -0.05, -0.16, -0.28]}, "agreement": "The functionals disagree on the sign at 300 °C, where they differ by up to 0.22 eV, or 176% of its mean size."}}, "decomposition_in_the_gas": {"method": "Single points in Gaussian bases in our DFT code, on PBE0-D3(BJ) structures, for the single steps that a search with the learned potential OrbMol-v2 found likeliest. Saddles have transition-state theory's rates, and bonds that break without one a ceiling, from rejoining at every collision. The rates are for 10 Pa of the vapour in 100 Pa of N2, and are forward ones alone, so less is lost where the products rejoin. Surfaces, chains and routes of several steps aren't counted, and can be far faster. Against 5 measured rates of silanes' and aluminium alkyls' eliminations at high pressure, the rates were off by a mean factor of 18.1 in ωB97M-V, 19.8 in PBE0-D3(BJ) and 86.0 in r²SCAN-D4. As free-energy barriers, in ωB97M-V, 8 differences between them of over 0.2 eV (0.68 on average) were 29% off, and 100% had the right sign. So ωB97M-V missed our pass mark (tenfold, with differences under 50% off and 85% right in sign). No transition metal's rate was checked, nor the slowing at low pressure. These rates aren't in the simulation.", "Ir(EtCp)(CO)2": {"fastest_at_400_°C": "Ir(EtCp)(CO)2 → Ir(EtCp)(CO) + CO", "doubts": ["Some of these results are doubtful; see the notes after them."], "log10 of a ceiling on the calculated channels' forward rate per second at 200, 300 and 400 °C": {"ωB97M-V": [-11.0, -5.8, -2.2], "PBE0-D3(BJ)": [-13.9, -8.2, -4.2], "r²SCAN-D4": [-14.0, -8.2, -4.2], "ωB97M(2)": [-13.7, -8.0, -4.0], "CCSD(T)": [-12.3, -6.9, -3.1]}, "notes_on_the_results": {"doubts": ["The fastest channel, Ir(EtCp)(CO)2 → Ir(EtCp)(CO) + CO, needs a change of spin, so its real rate may be lower by many powers of ten."]}}, "O2": {"fastest_at_400_°C": "O2 → 2 O", "log10 of a ceiling on the calculated channels' forward rate per second at 200, 300 and 400 °C": {"ωB97M-V": [-48.3, -38.7, -32.0], "PBE0-D3(BJ)": [-49.1, -39.4, -32.5], "r²SCAN-D4": [-51.4, -41.2, -34.1], "ωB97M(2)": [-47.9, -38.4, -31.7], "CCSD(T)": [-45.8, -36.6, -30.2]}}, "NH3": {"fastest_at_400_°C": "NH3 → NH2 + H", "log10 of a ceiling on the calculated channels' forward rate per second at 200, 300 and 400 °C": {"ωB97M-V": [-38.2, -29.6, -23.6], "PBE0-D3(BJ)": [-36.8, -28.6, -22.7], "r²SCAN-D4": [-36.3, -28.1, -22.3], "ωB97M(2)": [-38.4, -29.8, -23.8], "CCSD(T)": [-37.9, -29.4, -23.5]}}}}, "simulated_growth": {"about": "Simulated every 25 °C. Growth is the metal's atoms a nm² in the last cycle, and counts from 0.15. It's unlimited, as in chemical vapour deposition, if it's over 30 or if a dose of the precursor by itself still deposits over a quarter as much after 200 to 1,900 s of it, on the shared steps, which lack any traps or routes that this cycle's add. That deposit may then still be changing, by tenfold or more. What one reactant deposits otherwise is named at about that share, and etching is a net loss of the metal. Such rates assume an endless supply of gas. Self-limited growth needn't be saturated, since the cycle may clear the residues that stop a reactant by itself. A window is where growth is self-limited, the metal's share of the deposit is within 9 at.% of the film's, the precursor doesn't go on depositing with its residues, and no foreign solid is named. One is named only if it's favoured at the end of every dose (in unlimited growth, of the precursor's), among the elements and the incomplete set of compounds, nearly all binary, that were calculated. The face also has to hold over one atom a nm² of each of its foreign elements, even if only in whole ligands, so a solid may be favoured within a window too. Of several, the one that gains most for each of its atoms is named, though another may be more stable. Wherever growth passed those tests as self-limited, up to five cycles were also run with the precursor's dose 100 times as long, and likewise with that of any co-reactant with Al or Zn. The precursor's part of a deposit is its metal, and that co-reactant's is all the rest. Unless that part was then under 4.5 atoms a nm², or under 7.5 times the usual growth, whole runs followed with the dose 10 and 100 times as long, and one that swings gives its mean. A rise from one length to the next is steep if each usual dose's length adds over 0.15 atoms a nm², and over a quarter of the usual growth. Growth doesn't count as self-limited where that part passes 45 atoms a nm² (80 for the precursor on a metal, with a co-reactant of Si or B, or with one of Al or Zn where the precursor alone deposits under 0.15) with or after a steep rise, even if it then levels off. Where the hundredfold dose gave under 45, but over 13.5 and over 22.5 times the usual growth, a dose 1,000 times as long was run too, which counts only if its own rise is steep. All those runs start from the clean face, which a longer dose can poison sooner, so a rise can be missed. The amounts are given up to 400 °C, and not for the further runs. All four functionals put every checked deposition from a halide, a carbonyl or RuO4 too far uphill, by about half of its enthalpy's mean size, so a lack of growth, or etching, may be false even where they agree.", "doubt": "At 300 °C in rev-vdW-DF2; 600 °C in r²SCAN+rVV10 the deposit rises in step with the precursor's dose, though the precursor alone deposits almost nothing. That run has only the shared steps, and may crowd the precursor's own O, N or Si differently, so either result may be false. As the precursor lands, a ligand already lets go of much of its hold on the metal, so its binding includes that, and its first barriers aren't those of the whole molecule. Whether a search finds such a form is partly chance, and can make similar precursors' binding differ by over 2 eV. The precursor's carbon has no sink in the model's main runs, so any that stays shuts the face, and limits the growth by assumption. A lack of deposition by the precursor alone, or a window's upper end, is therefore no sign that it's stable. In the other limit, if its carbon can also become graphite with no barrier, which may be too easy, the precursor alone first goes on depositing at 225 °C in rev-vdW-DF2. Only bare C atoms and chains become graphite, so any other fragments can jam the face, and delay that by over 100 K. IrO2 or IrO3 leaves as fast as its vapour pressure in the model allows at 325 to 650 °C in rev-vdW-DF2; 500 to 650 °C in r²SCAN+rVV10; 350 to 650 °C in optB88-vdW. That rate is an upper bound, and the pressure can be several powers of ten off, so any etching, onset or end of growth there is unsure. Growth counts as self-limited at 350 to 425 °C in r²SCAN+rVV10, but may not be saturated, since at up to 100 K less the deposit rises steeply with a longer dose. Up to 400 °C the film is etched as IrO3 in only some functionals (50 to 400 °C in RPBE), so that may be their error. At 50 °C that gas's vapour pressure is about 1e-21 Pa in rev-vdW-DF2, 1e-30 Pa in r²SCAN+rVV10, 1e-22 Pa in optB88-vdW and 1e2 Pa in RPBE.", "rev-vdW-DF2": {"outcomes": {"50 to 175 °C": "no growth of Ir, with solid C favoured", "200 to 275 °C": "self-limited growth, with solid C favoured", "325 to 400 °C": "growth; the deposit rises steeply with a longer dose of Ir(EtCp)(CO)2, to several layers", "425 to 650 °C": "etching"}, "°C": [100, 150, 200, 250, 300, 350, 400], "Ir in a cycle": [0, 0.0073, 0.31, 1.3, 0.85, 15, 16], "Ir from the precursor alone, with no sink for its carbon": [0, 0.0062, 0.027, 0.28, 0.052, 0, 0], "Ir from the precursor alone, if its residues can form solids, and its carbon graphite, with no barrier": [0, 0.0062, 0.029, 0.74, 1.4, 2.1, 43], "atoms a nm² in a cycle with longer doses of Ir(EtCp)(CO)2": {"200 °C, where a longer dose's amounts are still changing": {"times as long": [1, 10, 100], "Ir": [0.31, 1.2, 4.4]}, "225 °C, where a longer dose's amounts are still changing": {"times as long": [1, 10, 100], "Ir": [0.47, 2.2, 6.2]}, "250 °C, where a longer dose's amounts are still changing": {"times as long": [1, 10, 100], "Ir": [1.3, 4.4, 7.2]}, "275 °C, where a longer dose's amounts are still changing": {"times as long": [1, 10, 100], "Ir": [3.7, 8.3, 13]}, "300 °C, where a longer dose's amounts are still changing": {"times as long": [1, 10, 100], "Ir": [0.85, 2.8, 230]}, "325 °C": {"times as long": [1, 10, 100], "Ir": [14, 57, 300]}, "350 °C": {"times as long": [1, 10, 100], "Ir": [15, 76, 250]}, "375 °C": {"times as long": [1, 10, 100], "Ir": [18, 74, 210]}, "400 °C": {"times as long": [1, 10, 100], "Ir": [16, 60, 190]}}, "still_changing_in_the_last_cycle": "225 and 275 to 300 °C", "C left in broken ligands by its first dose": [13, 20, 20, 20, 20, 20, 21], "at_175_°C_where_the_cycles_give_no_growth": {"left_on_each_nm2": {"O*": 11, "CCHCHC(C)CHC*": 2.4, "CCHCHCHCCHC*": 0.49}, "most_limiting_step": "IrO(EtCp)* → IrO* + (EtCp)*, in the dose and purge of Ir(EtCp)(CO)2. Its barrier on the bare face is 1.10 eV. Made ten times faster both ways, it raises the growth a few cycles later from 0.041 to 0.25, the most of 27 tried that pile up no residue. Over the last 20 of 200 more cycles the mean growth is 0.069 with that haste, and 0.034 without."}}, "r²SCAN+rVV10": {"outcomes": {"50 °C": "no growth of Ir, with solid IrO2 favoured", "75 to 300 °C": "no growth of Ir, with solid C favoured", "325 °C": "growth; the deposit rises steeply with a longer dose of Ir(EtCp)(CO)2, to several layers", "350 to 525 °C": "self-limited growth", "550 to 600 °C": "growth; the deposit rises steeply with a longer dose of Ir(EtCp)(CO)2, to several layers", "625 to 650 °C": "etching"}, "°C": [100, 150, 200, 250, 300, 350, 400], "Ir in a cycle": [0, 0, 0, 0.056, 0.072, 7.6, 14], "Ir from the precursor alone, with no sink for its carbon": [0.0088, 0, 0, 0.018, 0.029, 0.014, 0], "Ir from the precursor alone, if its residues can form solids, and its carbon graphite, with no barrier": [0.0088, 0, 0, 0.03, 0.16, 8.4, 0.91], "atoms a nm² in a cycle with longer doses of Ir(EtCp)(CO)2": {"325 °C": {"times as long": [1, 10, 100], "Ir": [4.0, 13, 49]}}, "still_changing_in_the_last_cycle": "275 °C", "earlier_cycles_that_did_grow_where_the_last_doesn't,_if_ten_or_more": {"275 °C": 84, "300 °C": 21}, "C left in broken ligands by its first dose": [13, 15, 20, 20, 20, 20, 21], "at_300_°C_where_the_cycles_give_no_growth": {"left_on_each_nm2": {"N*": 6.4, "CCHCHC*": 3.4, "CCHCHCCHC*": 0.81}, "most_limiting_step": "cyclo[C(CHCH3)CHCHCHCH]* → cyclo[C(CHCH3)CHCHCHCH](g), in the dose and purge of Ir(EtCp)(CO)2. Its barrier on the bare face is 4.26 eV. Made ten times faster both ways, it raises the growth a few cycles later from 0.071 to 0.16, the most of 26 tried that pile up no residue. Over the last 20 of 200 more cycles the mean growth is 0.32 with that haste, and 0.065 without."}}, "optB88-vdW": {"outcomes": {"50 to 125 °C": "no growth of Ir, with solid C favoured", "150 to 200 °C": "self-limited growth, with solid C favoured", "225 to 475 °C": "unlimited growth, with solid C favoured", "500 to 650 °C": "etching"}, "°C": [100, 150, 200, 250, 300, 350, 400], "Ir in a cycle": [0.069, 0.21, 1.6, 7.7, 160, 210, 250], "Ir from the precursor alone, with no sink for its carbon": [0.026, 0.037, 0.37, 3.9, 9.9, 0, 0], "Ir from the precursor alone, if its residues can form solids, and its carbon graphite, with no barrier": [0.026, 0.037, 0.37, 4.9, 18, 210, 350], "atoms a nm² in a cycle with longer doses of Ir(EtCp)(CO)2": {"175 °C": {"times as long": [1, 10, 100], "Ir": [0.71, 2.1, 8.7]}, "200 °C, where a longer dose's amounts are still changing": {"times as long": [1, 10, 100], "Ir": [1.6, 6.6, 23]}}, "still_changing_in_the_last_cycle": "150 °C", "C left in broken ligands by its first dose": [11, 17, 19, 19, 19, 20, 21], "at_125_°C_where_the_cycles_give_no_growth": {"left_on_each_nm2": {"O*": 9.9, "CCHCHC(C)CHC*": 2.7, "IrO3*": 0.34, "CCHCHCHCCHC*": 0.059}, "most_limiting_step": "IrO(EtCp)* → IrO* + (EtCp)*, in the dose and purge of Ir(EtCp)(CO)2. Made ten times faster both ways, it raises the growth a few cycles later from 0.084 to 0.27, the most of 18 tried that pile up no residue. Over the last 20 of 200 more cycles the mean growth is 0.19 with that haste, and 0.057 without."}}, "RPBE": {"outcomes": {"50 °C": "etching", "75 to 350 °C": "etching, with solid C favoured", "375 to 650 °C": "etching"}, "°C": [100, 150, 200, 250, 300, 350, 400], "Ir in a cycle": [-39, -190, -310, -1100, -4100, -16000, -43000], "Ir from the precursor alone, with no sink for its carbon": [0, 0, 0, 0, 0.078, 4.4], "Ir from the precursor alone, if its residues can form solids, and its carbon graphite, with no barrier": [0, 0, 0, 0, 0.078, 6.2], "still_changing_in_the_last_cycle": "150 to 200 °C", "C left in broken ligands by its first dose": [0, 0.056, 0.37, 1.6, 5.1, 6.5, 1.2]}, "rev-vdW-DF2, if every adsorbate crowds every other": {"50 °C": "no growth of Ir, with solid IrO2 favoured", "75 to 300 °C": "no growth of Ir, with solid C favoured", "325 to 350 °C": "self-limited growth, with solid C favoured", "375 °C": "etching, with solid C favoured", "400 to 425 °C": "growth, with solid C favoured; the deposit rises steeply with a longer dose of Ir(EtCp)(CO)2, to several layers", "450 °C": "unlimited growth, with solid C favoured", "475 to 650 °C": "etching"}}, "one_simulated_cycle": {"about": "Cycle 3 of rev-vdW-DF2's simulation at 375 °C, on each nm². Only the largest amounts are given.", "doses": [{"dose": "Ir(EtCp)(CO)2", "gases_given_off_less_taken_up": {"CO(g)": 40, "Ir(EtCp)(CO)2(g)": -20, "cyclo[C(CHCH3)CHCHCHCH](g)": 17, "H2(g)": 17, "N2(g)": 0.12, "C2H2(g)": 0.075, "HCN(g)": 0.0087}, "left_after_its_purge": {"N*": 4.5, "CCHCHC(C)CHC*": 1.5, "CCHCHCCHC*": 1.4, "CCHCHCHC*": 0.24}}, {"dose": "O2", "gases_given_off_less_taken_up": {"O2(g)": -31, "CO2(g)": 20, "H2O(g)": 4.8, "NO(g)": 2.2, "IrO3(g)": 1.9, "N2(g)": 1.1}, "left_after_its_purge": {"O*": 7.8, "CN*": 0.053}}, {"dose": "NH3", "gases_given_off_less_taken_up": {"H2(g)": 16, "NH3(g)": -16, "H2O(g)": 7.8, "N2(g)": 5.7, "HCN(g)": 0.053}, "left_after_its_purge": {"N*": 4.8}}]}, "simulated_window_up_to_400_°C": {"rev-vdW-DF2": "none", "r²SCAN+rVV10": "350 to 400 °C", "optB88-vdW": "none", "RPBE": "none", "agreement": "The functionals disagree on whether there is one.", "rev-vdW-DF2, if every adsorbate crowds every other": "none", "rev-vdW-DF2, if the steps whose tops weren't found have no barrier": "none", "what the precursor's own deposition leaves of each window if its carbon can also become graphite with no barrier": {"r²SCAN+rVV10": "400 °C"}, "solids_within_a_cycle": "At 375 °C rev-vdW-DF2 favours solid C after Ir(EtCp)(CO)2, by 1.01 eV an atom; and IrO2 after O2, by 0.36 eV an atom. The model keeps such atoms on top, for another dose to remove, so a real film may be less pure, or that solid.", "self-limited growth, without the window's other conditions": {"rev-vdW-DF2": "200 to 275 °C", "r²SCAN+rVV10": "350 to 400 °C", "optB88-vdW": "150 to 200 °C", "RPBE": "none"}}}